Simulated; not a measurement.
{"formula": "Ta6O13(TeO3)2", "space_group": "P6_3/m", "property": "point defect", "of": {"defect": "interstitial H"}, "method": {"name": "HSE06 supercell at one k-point, with the atoms held where r²SCAN+rVV10 left them after a search in PBEsol, and corrected for its size", "program": "VASP 6.6.1, with our DFT code for the band gap and the permittivities, and pydefect 0.10.1 for the correction", "known_error": "Hydrogen's levels were 0.09 eV from measured ones on average in eight semiconductors, though in wide gaps it came out deep where a shallow state is also seen."}, "notes": ["Charges from +1 to −1 were calculated, in a supercell of 162 atoms whose images lie 10.8 Å apart. There, at one mean-value k-point, away from Γ, VASP relaxed eleven defect structures with PBEsol, and then, with r²SCAN+rVV10, the best at each charge that the defect held. A relaxation stops, often at its first step in the second functional, once it is predicted to gain under 4 meV more in the first or 8 meV in the second, and that gain is counted. One that runs out of steps may have up to 50 meV left. The size correction (after Kumagai and Oba) uses a static permittivity of 25 to 31 by axis.", "Only its likeliest places were calculated, so a lower one may have been missed. Only the nearest neighbours are listed, so longer bonds may be left out.", "In such a compound of Ta, HSE06's gap may be too wide as well as too narrow, and the levels' depths err with it.", "The remaining notes are on the crystal's structure and ground state.", "In a wide-gap oxide of Ti, V, Nb, Ta, Mo or W, the gap in r²SCAN+rVV10 is typically 0 to 15% below the measured edge of absorption, by our tests."], "caution": "Some of these results are doubtful; see the notes after them.", "structure": {"cell": {"a": 6.228, "c": 20.575}, "sites": [["Ta", "12i", 0.0015, 0.3615, 0.1588], ["Te", "4f", "1/3", "2/3", 0.5123], ["O", "4f", "1/3", "2/3", 0.1384], ["O", "4f", "1/3", "2/3", 0.6672], ["O", "6h", 0.036, 0.415, 0.25], ["O", "12i", 0.0007, 0.7536, 0.1567], ["O", "12i", 0.057, 0.6324, 0.561]], "relaxed_in": "r²SCAN+rVV10", "starting_structure": "a guess, made by putting other elements into another crystal's structure, and relaxing or resizing it with learned potentials"}, "values": {"host_band_gap_eV": 4.33, "stable_charges": null, "transition_levels": [{"charges": "+1/-1", "above_valence_band_eV": null, "below_conduction_band_eV": null}]}, "ground_state": {"method": "r²SCAN+rVV10", "program": "our DFT code", "energy_above_hull_meV_per_atom": 0, "magnetic_order": "none"}, "notes_on_the_results": {"notes": ["VASP then ran HSE06 on two of the defect's structures and on the perfect cell, with the atoms held. Those are the states that were stable in r²SCAN or might become so, and the hybrid hasn't tested any other charge. The valence-band top is the perfect cell's highest level, moved by r²SCAN's step from its k-point to the true top, and the gap of 4.3 eV is HSE06's by our DFT code. These values leave out spin–orbit coupling, which narrows the ground state's gap by 0.05 eV.", "As the Fermi level rises through the gap, the defect's charge seems to go from +1 to −1. (+1/−1) isn't settled: at a charge of 0, the search for a trapped electron found only one that has at most a quarter of its orbital on any one atom, and whose depth this method can't give. Whatever that state's energy, the charges +1 and −1 cross 3.77 eV above the valence-band top and 0.56 eV below the conduction-band bottom, so the donor level is at least that deep. The charge of −1 may not be stable at all, since the state at a charge of 0 may lie lower.", "Counting from the valence-band top, the study from r²SCAN+rVV10's energies, in the same gap, has (+1/−1) unsettled at 3.55 eV.", "At a charge of +1, it has 1 O at 0.99 Å. At a charge of −1, it has 1 Te at 1.69 Å."]}, "run_times": {"this_property": ["Our DFT code, r²SCAN single point, 2 runs (54 atoms): 13 s (32 k-points) and 17 s (72 k-points) on 16 vCPUs.", "Our DFT code, r²SCAN single point with band energies, 4 runs (54 atoms): from 15 s (50 k-points, bands at 4 k-points) to 25 s (32 k-points, bands at 25 k-points) on 16 vCPUs (AMD EPYC), summing to 86 s.", "Our DFT code, HSE06 single point with band energies (54 atoms, 9 k-points, bands at 3 k-points): 2.7 min on 32 vCPUs (AMD EPYC).", "Our DFT code, r²SCAN DFPT Γ-point phonons, permittivity and Born charges with their ground state (54 atoms, 32 k-points, further k-points of its own for the field's response): 5.2 min on 16 vCPUs (AMD EPYC).", "pydefect, finite-size charge corrections, 20 runs: 2 to 7 s each on 4 vCPUs, summing to 64 s.", "Its runs, timed or not, include those on the perfect crystal, and the semilocal search for the defect's structures."]}}